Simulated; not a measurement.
{"formula": "SrSc2Ni9", "space_group": "R-3m", "property": "magnetic moments under pressure", "method": {"name": "r²SCAN, from cells of slightly less and more volume with the shape and atoms relaxed, at 0 K", "program": "dft", "known_error": "In our tests of r²SCAN on three strongly magnetic metals, the net moment's fall with pressure was within 12% of the measured one in two of them, but three times too small in YFe₂, and in 29 crystals whose d ln m/d ln V was 1 or more, another meta-GGA found no magnetic order in half, and typically differed by a factor of two in the rest."}, "caution": "The crystal's structure or ground state is in some doubt; see the notes after the results.", "structure": {"cell": {"a": 4.906, "c": 23.543}, "sites": [["Sr", "3a", 0, 0, 0], ["Sc", "6c", 0, 0, 0.1418], ["Ni", "3b", 0, 0, 0.5], ["Ni", "6c", 0, 0, 0.3331], ["Ni", "18h", 0.1647, 0.8353, 0.2479]], "relaxed_in": "r²SCAN", "starting_structure": "a calculated one from the Alexandria database"}, "values": {"log_moment_slope_with_log_volume": 1.94, "hydrostatic_bulk_modulus_GPa": 143}, "ground_state": {"method": "r²SCAN", "program": "dft", "energy_above_hull_meV_per_atom": 37, "magnetic_order": "ferromagnetic"}, "notes_on_the_results": {"notes": ["With 2% less and more volume (steps of 0.02 in ln V), and the shape and atoms relaxed, in the same magnetic order, the pressure changes by +2.99 and −2.73 GPa, which is a bulk modulus of 143 GPa. Each 1% of volume changes a by 0.35% and c by 0.30%.", "The integral of the spin density's size, which is 0.34 μB per atom, changes by −3.95% when squeezed and by +3.82% when stretched, so d ln m/d ln V is 1.94. The net moment changes by −0.071 and +0.063 μB per formula unit.", "The remaining notes are on the crystal's structure and ground state.", "DFT often gives a metal weak moments that the real one lacks, so this one's may not be real."]}, "run_times": {"this_property": ["r²SCAN relaxation in a fixed cell, 5 runs (12 atoms, 500 k-points, spin-polarised): from 21 s (1 step) to 47 s (3 steps) on 16 vCPUs (Intel Xeon), summing to 2.9 min."]}}